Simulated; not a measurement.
{"formula": "Cu2VO4(OH)", "space_group": "P2_12_12_1", "property": "Bader charges", "method": {"name": "r²SCAN+U (U = 3 eV on Cu and 1 eV on V), with Bader's analysis of the density", "program": "our DFT code", "known_error": "In our tests on over 100 crystals, our DFT code's and VASP's mean charges of an element differed by 0.01 e in the median, and by about 0.3 e at most, in perchlorates, where our DFT code's match a calculation with all the electrons."}, "notes": ["Sites are numbered by element in the order of the structure's list, and are given only where an element's atoms differ by 0.05 e or more.", "A Bader charge is not an oxidation state: in a salt it's usually smaller, and in an alloy it also counts how the atoms share the space.", "Our own script averages the atoms' charges, and gives any maximum of the density on a bond between two like atoms of a non-metal or metalloid to those atoms.", "The remaining notes are on the crystal's structure and ground state.", "In our tests on ten oxides and oxychlorides of divalent Cu, the gap in r²SCAN with a U missed measured ones by 0.4 eV on average, and was from 1.0 too narrow to 0.4 too wide.", "r²SCAN+U can choose the wrong magnetic order, or give one to a crystal that really has none."], "values": {"mean_charges_e": {"Cu": 1.3, "V": 2.29, "O": -1.1, "H": 0.63}, "charges_of_unlike_sites_e": {"O1": -1.12, "O2": -1.12, "O3": -1.11, "O4": -1.1, "O5": -1.06, "O6": -1.0, "O7": -1.19, "O8": -1.08, "O9": -1.18, "O10": -1.07}, "mean_basin_volumes_Å3": {"Cu": 9.5, "V": 7.5, "O": 13.7, "H": 1.9}}, "structure": {"cell": {"a": 6.063, "b": 8.527, "c": 14.98}, "sites": [["Cu", "4a", 0.0306, 0.1175, 0.1398], ["Cu", "4a", 0.0403, 0.3788, 0.8654], ["Cu", "4a", 0.1886, 0.1655, 0.5737], ["Cu", "4a", 0.2266, 0.8979, 0.2859], ["V", "4a", 0.2052, 0.5627, 0.58], ["V", "4a", 0.2246, 0.2783, 0.3455], ["O", "4a", 0.0143, 0.8921, 0.177], ["O", "4a", 0.0411, 0.1483, 0.8808], ["O", "4a", 0.0363, 0.6058, 0.8319], ["O", "4a", 0.0676, 0.3419, 0.1217], ["O", "4a", 0.2084, 0.5733, 0.4689], ["O", "4a", 0.2211, 0.2095, 0.449], ["O", "4a", 0.2156, 0.9379, 0.5622], ["O", "4a", 0.2152, 0.3724, 0.6154], ["O", "4a", 0.2232, 0.6719, 0.2856], ["O", "4a", 0.2414, 0.1216, 0.2746], ["H", "4a", 0.2372, 0.6364, 0.2226], ["H", "4a", 0.2722, 0.1015, 0.0014]], "relaxed_in": "r²SCAN+U (U = 3 eV on Cu and 1 eV on V)", "starting_structure": "a measured one from the Crystallography Open Database"}, "ground_state": {"method": "r²SCAN+U", "program": "our DFT code", "energy_above_hull_meV_per_atom": 0, "magnetic_order": "antiferromagnetic"}, "run_times": {"this_property": ["Our DFT code, r²SCAN+U single point with Bader charges (72 atoms, 60 k-points, spin-polarised): 15 min on 16 vCPUs (Intel Xeon)."]}}